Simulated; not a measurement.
{"formula": "InSnMoO6", "space_group": "P4_2nm", "property": "electric field gradients and quadrupole couplings", "method": {"name": "r²SCAN+U (U = 2.7 eV on Mo)", "program": "dft", "known_error": "In our tests on 74 crystals, none a known magnet or with a U, 83 quadrupole couplings lay typically 10% from the measured ones, but small ones can be far off, and in four salts with nearly degenerate d orbitals Fe's Mössbauer splittings were mostly 1.6 to 3 times too large."}, "notes": ["The gradients are for atoms at rest. Vzz is the tensor's principal value of largest size. A coupling is the size of eQVzz/h, for the isotope's tabulated quadrupole moment Q (Stone, IAEA, INDC(NDS)-0833, 2021). A site's number counts its element's sites in the structure's order.", "Spin–orbit coupling is left out, which can move the gradients at and beside In and Sn. In our tests it moved some heavy elements' by next to nothing, and Bi's in Bi₂Se₃ by over half.", "The gradients are those of the magnetic state, whose order, uneven filling of the orbitals or slight distortion can give a site a gradient or an asymmetry that the structure's symmetry forbids. Where it makes a site's atoms differ, the largest is given. An NQR line leaves out the hyperfine field of that order, which would split it.", "The remaining notes are on the crystal's structure and ground state.", "The gap in r²SCAN+U may be too narrow, but a U on Mo or W can also open a gap in a crystal that is really a metal.", "r²SCAN+U can choose the wrong magnetic order, or give one to a crystal that really has none.", "A U can give moments to a compound with one d electron that really has none, as it does the metal SrVO₃, and VO₂, whose ions really pair."], "caution": "Some of these results are doubtful; see the notes after them.", "values": {"sites": {"In": {"Vzz_1e21_V_per_m2": 8.07, "asymmetry": 0.7, "Vzz_axis": "at right angles to c", "isotope": "115In", "quadrupole_coupling_size_MHz": 151, "highest_NQR_line_MHz": 24.1}, "Sn": {"Vzz_1e21_V_per_m2": 8.32, "asymmetry": 0.69}, "Mo": {"Vzz_1e21_V_per_m2": 8.18, "asymmetry": 0.82, "isotope": "95Mo", "quadrupole_coupling_size_MHz": 4.35, "highest_NQR_line_MHz": 1.18}, "O1": {"Vzz_1e21_V_per_m2": -5.23, "asymmetry": 0.32, "isotope": "17O", "quadrupole_coupling_size_MHz": 3.24, "highest_NQR_line_MHz": 0.953}, "O2": {"Vzz_1e21_V_per_m2": -6.57, "asymmetry": 0.78, "isotope": "17O", "quadrupole_coupling_size_MHz": 4.07, "highest_NQR_line_MHz": 1.12}, "O3": {"Vzz_1e21_V_per_m2": -5.6, "asymmetry": 0.47, "isotope": "17O", "quadrupole_coupling_size_MHz": 3.46, "highest_NQR_line_MHz": 0.999}}}, "structure": {"cell": {"a": 4.729, "c": 9.691}, "sites": [["In", "2a", 0, 0, 0], ["Sn", "2a", 0, 0, 0.3337], ["Mo", "2a", 0, 0, 0.666], ["O", "4c", 0.1852, 0.1852, 0.5061], ["O", "4c", 0.1961, 0.1961, 0.8237], ["O", "4c", 0.2116, 0.2116, 0.1742]], "relaxed_in": "r²SCAN+U (U = 2.7 eV on Mo)", "starting_structure": "a calculated one from the Alexandria database"}, "ground_state": {"method": "r²SCAN+U", "program": "dft", "energy_above_hull_meV_per_atom": 18, "magnetic_order": "antiferromagnetic"}, "notes_on_the_results": {"notes": ["By Löwdin's projections, In's p orbital along the axis of Vzz holds 0.36 electrons, and the two across it 0.40 each on average. These counts move charge from anions to cations, so they compare only between sites with like neighbours, and to about 0.03 electron. In our tests an imbalance of under 0.2 electron followed the gradient poorly.", "Where the asymmetry is near 1, Vzz's sign and axis say little.", "The remaining notes are on the crystal's structure and ground state.", "The electrons with a U may settle in several states, and this is the lowest that a search found in this cell."]}, "run_times": {"this_property": ["r²SCAN+U single point with electric field gradients (18 atoms, 192 k-points, spin-polarised): 30 s on 16 vCPUs (AMD EPYC).", "r²SCAN+U single point (18 atoms, 192 k-points, spin-polarised): 36 s on 16 vCPUs (AMD EPYC).", "Together these used 18 vCPU-minutes."]}}